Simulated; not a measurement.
{"formula": "Ni3TiSn2(PO4)6", "space_group": "R3", "property": "orbital make-up of the electronic states", "method": {"name": "r²SCAN+U (U = 2.4 eV on Ni and 1.4 eV on Ti), with Löwdin's projections of the states", "program": "our DFT code", "known_error": "In our tests on eleven compounds of Cr to Ni, VASP's U, which acts on other orbitals than our DFT code's, gave the d states 1 to 9 points more of the valence edge, in one made the lowest empty state another band's, and moved the d states' centre up by up to 0.4 eV and the anion's p down by up to 0.6 in the five where those were compared, while another choice of orbitals often changes a share by 10 to 60% of itself."}, "notes": ["Our DFT code projects the states on free atoms' orbitals, made orthogonal by Löwdin's method, and our own script averages over energy, so counts and shares are approximate.", "A shell's centre is the mean energy of the middle 80% of its filled states, over all its element's atoms, and its marks are the means around their 10% and 90% points. Its count includes its share of the bonds, so a formally empty shell has one too.", "What a shell has below the lowest energy that is counted, as in the 2s bands of N, O and F, is left out, so its count can be short.", "Energies are from the valence-band top, and states are counted down to −12 eV, or −17 for Sn 5s. A shell may have gaps between its marks, so its centre is a mean and needn't be a level. Weight in a distant band can pull a mark far out, and the centre too.", "The U lowers the filled states of the shell that it acts on and raises the empty ones, so these figures depend on its size.", "The shares of the highest filled and the lowest empty state are means over any states that are degenerate with them. Those within 0.3 eV can differ, since a flatter band nearby can outweigh that state.", "The rest of the states lies in shells that aren't named, such as most elements' outer s, or in no orbital, as between the atoms. Most metals' empty p shells aren't projected on, so their neighbours' counts and shares take in part of that weight.", "These states are calculated without spin–orbit coupling, which would split Sn 5p.", "The remaining notes are on the crystal's structure and ground state.", "In our tests on oxides of divalent Mn or Ni, the gap in r²SCAN with a U was mostly too narrow, by up to 1.8 eV.", "r²SCAN+U can choose the wrong magnetic order, or give one to a crystal that really has none."], "structure": {"cell": {"a": 8.617, "c": 20.288}, "sites": [["Ni", "3a", 0, 0, 0], ["Ni", "3a", 0, 0, 0.2044], ["Ni", "3a", 0, 0, 0.4971], ["Ti", "3a", 0, 0, 0.701], ["Sn", "3a", 0, 0, 0.3533], ["Sn", "3a", 0, 0, 0.8531], ["P", "9b", 0.0356, 0.3675, 0.2653], ["P", "9b", 0.038, 0.668, 0.7682], ["O", "9b", 0.003, 0.8347, 0.7763], ["O", "9b", 0.0141, 0.1812, 0.2821], ["O", "9b", 0.0151, 0.1975, 0.6594], ["O", "9b", 0.1251, 0.6682, 0.8317], ["O", "9b", 0.1331, 0.4537, 0.204], ["O", "9b", 0.1365, 0.6834, 0.7061], ["O", "9b", 0.162, 0.4918, 0.5913], ["O", "9b", 0.1614, 0.6704, 0.0908]], "relaxed_in": "r²SCAN+U (U = 2.4 eV on Ni and 1.4 eV on Ti)", "starting_structure": "a calculated one from the Alexandria database"}, "values": {"filled_shells": {"Ni 3d": {"electrons_per_atom": 8.2, "centre_eV": -2.15, "lower_mark_eV": -5.1, "upper_mark_eV": -0.4}, "Ti 3d": {"electrons_per_atom": 1.9, "centre_eV": -4.63, "lower_mark_eV": -8.0, "upper_mark_eV": -1.6}, "Sn 5s": {"electrons_per_atom": 0.7, "centre_eV": -8.55, "lower_mark_eV": -10.6, "upper_mark_eV": -4.0}, "Sn 5p": {"electrons_per_atom": 0.9, "centre_eV": -6.35, "lower_mark_eV": -9.5, "upper_mark_eV": -3.0}, "P 3p": {"electrons_per_atom": 1.1, "centre_eV": -5.58, "lower_mark_eV": -7.8, "upper_mark_eV": -2.3}, "O 2p": {"electrons_per_atom": 5.0, "centre_eV": -3.5, "lower_mark_eV": -7.3, "upper_mark_eV": -0.7}}, "shares_within_0.3_eV_of_the_valence_band_top_percent": {"O 2p": 66, "Ni 3d": 31, "P 3p": 1, "the rest": 2}, "shares_within_0.3_eV_of_the_conduction_band_bottom_percent": {"Ti 3d": 62, "O 2p": 16, "Sn 5s": 15, "P 3p": 1, "the rest": 5}, "shares_of_the_highest_filled_state_percent": {"O 2p": 70, "Ni 3d": 27, "the rest": 2}, "shares_of_the_lowest_empty_state_percent": {"Ti 3d": 45, "Sn 5s": 24, "O 2p": 17, "the rest": 12}, "other_spins_edge_below_the_valence_band_top_eV": 0.1, "other_spins_edge_above_the_conduction_band_bottom_eV": 0.0, "top_and_bottom_have_opposite_spins": true}, "ground_state": {"method": "r²SCAN+U", "program": "our DFT code", "energy_above_hull_meV_per_atom": 98, "magnetic_order": "ferrimagnetic"}, "run_times": {"this_property": ["Our DFT code, r²SCAN+U single point with density of states (36 atoms, 4×4×4 k-mesh, 8×8×8 k-mesh for the density of states, spin-polarised): 4.0 min on 16 vCPUs (AMD EPYC)."]}}